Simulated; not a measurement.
{"material": "amorphous SiO₂/largely crystalline HfO₂ with an oxide layer of 50% Ga and 50% V", "family": "dipole layers between amorphous silica and largely crystalline hafnia", "design": {"dopant": "V", "codopant": "Ga", "share": 50}, "added_cations_1e14_per_cm2": {"Ga": 3.63, "V": 3.63}, "method": "Learned potentials made this structure. NEP89 quenched the two films, and PET-MAD relaxed them, and then, with every mass set to 25 u, melted the middle of the stack at 5000 K, held it at 3200 K for 4.5 ps, cooled it to 1400 K in 9 ps and then to 100 K, and relaxed it. r²SCAN at 500 eV (PAW, Γ point, dipole correction) then relaxed it for up to 12 steps, towards 0.12 eV/Å. Atoms tagged 0 stayed where the potentials put them, and those tagged 2 moved as one body. The undoped stacks' and crystalline oxides' values were calculated beforehand in the DFT code, with the same PAW files. A threshold shift is the vacuum step of a blank, which is the same stack with a layer of HfO₂, less this stack's.", "check_against_measurements": "This method missed its check: for six elements, differences between mean shifts were 0.32 V off, where 0.25 was allowed and predicting no change gives 0.44. That supports a large change's direction, and not its size. The other quantities are unchecked. No measured shift was compared for Ga. No measured shift was compared for V.", "limits": "There is no silicon channel, gate metal or fixed charge, and the layer was put at the interface by hand. The potentials have no explicit long-range electrostatics. PET-MAD's energies favour large dipoles more than r²SCAN's do, so it probably exaggerates differences between layers. The slab's free faces can set its gap. The melt's height is fixed by an assumed volume for each oxide, which the added thickness mostly repeats.", "note": "This is one small glass. Its step scatters from glass to glass by 0.6 to 1.2 V, depending on the layer, so only the mean of many is a prediction. A state's shares are as the DFT code divides it among the atoms, and another division would give other shares.", "zero_of_the_shifts": "The blank only adds HfO₂ to HfO₂, which should shift nothing, yet its vacuum step lies 0.26 ± 0.05 V from that of the stack with no layer, for an unknown cause. So the zero of these shifts is unsure by about that much, and those from the blank were mostly more negative than the measured ones. This layer's mean shift is negative from the blank and positive from the stack with no layer, so the calculation doesn't show which way it moves a threshold.", "threshold_shift_of_all_cells_V": {"mean": -0.063, "standard_error": 0.073, "cells": 124, "mean_from_the_stack_with_no_layer": 0.216}, "r2SCAN": {"vacuum_step_hafnia_less_silica_eV": -1.014, "slab_gap_eV": 1.889, "highest_filled_state_shares": {"Si": 0.0, "O": 0.96, "Hf": 0.04, "V": 0.0, "Ga": 0.0}, "lowest_empty_state_shares": {"Si": 0.0, "O": 0.25, "Hf": 0.02, "V": 0.71, "Ga": 0.02}, "threshold_shift_V": -0.827, "largest_force_left_eV_per_angstrom": 0.109, "dopants": {"Ga": {"effective_coordination_number": 4.1, "oxygen_bond_angstrom": 1.853, "share_of_its_oxygens_on_Si": 0.43, "share_of_its_oxygens_on_Hf": 0.43}, "V": {"effective_coordination_number": 4.03, "oxygen_bond_angstrom": 1.748, "share_of_its_oxygens_on_Si": 0.33, "share_of_its_oxygens_on_Hf": 0.56}}, "Si_O_Si_bridges": 42, "oxygens_on_one_Si": 12, "O_O_bonds": 0}, "structure_from_the_learned_potentials": {"cell_angstrom": [10.5, 10.5, 29.0], "elements": "Si O O O O Si Si O O O Si O Si O O Si Si O Si Si O O O O O O O Si O O Si O O O O O O O Si O Si Si O O Si O Si O O O O Si O O O O Si O O O Si O O Si O O Si O O Si Si Si O O O O Hf O O Hf Hf O O O O O Hf O O O O O Hf O O O Hf O O O O O O Hf O O Hf Hf Hf O O O O O Hf O O Hf Hf Hf O O Hf O O Hf O O O O Hf Hf O O Hf O Hf O Hf Hf O Hf Hf O V O Ga O O O Ga O O O O O O O O O V V O O Ga O Ga V", "tags": "111110100100100011010101010011010011110010011010100100100001111001011011112111211211121112121122212211112122121221111112222221212122112222122222111111111111111111111111", "positions_angstrom": [[6.322, 7.979, 15.034], [4.697, 0.39, 14.61], [3.504, 8.004, 11.348], [6.987, 9.345, 14.36], [6.457, 4.156, 12.743], [1.683, 9.349, 5.757], [9.141, 6.996, 9.406], [3.358, 4.165, 8.352], [4.925, 0.256, 5.514], [8.644, 8.346, 10.193], [9.61, 0.079, 5.941], [5.833, 0.377, 7.981], [2.944, 2.218, 11.299], [0.012, 7.313, 8.633], [5.95, 8.423, 5.185], [5.747, 9.278, 8.251], [8.804, 2.42, 9.755], [3.836, 1.434, 12.418], [7.364, 8.308, 6.029], [7.476, 2.875, 12.446], [2.105, 6.207, 7.6], [0.144, 4.61, 12.313], [8.967, 1.576, 5.763], [5.126, 3.973, 17.918], [4.511, 8.769, 7.306], [5.479, 8.557, 9.685], [7.072, 8.589, 7.612], [4.584, 9.181, 5.712], [9.628, 1.104, 10.167], [2.929, 3.775, 11.639], [1.116, 0.447, 8.062], [1.422, 1.601, 11.456], [8.209, 4.13, 6.453], [3.106, 8.949, 5.034], [6.163, 6.754, 13.975], [4.934, 8.429, 15.801], [7.604, 2.67, 10.838], [6.63, 1.539, 13.148], [8.014, 2.541, 6.685], [8.266, 6.064, 8.354], [2.602, 7.616, 12.665], [0.682, 6.831, 7.228], [0.907, 7.991, 6.15], [0.039, 9.751, 11.642], [6.734, 10.266, 13.012], [1.533, 2.036, 8.047], [9.066, 9.091, 11.593], [8.243, 2.182, 8.257], [1.457, 5.215, 9.956], [2.145, 10.183, 7.069], [6.48, 2.259, 6.277], [0.504, 0.495, 10.748], [10.131, 0.107, 7.498], [10.202, 5.732, 6.572], [5.454, 9.7, 12.267], [7.892, 6.78, 5.86], [8.597, 5.654, 6.804], [3.987, 2.076, 7.087], [8.492, 9.428, 5.621], [9.564, 6.067, 10.654], [0.084, 4.801, 10.698], [3.945, 6.312, 9.538], [9.88, 3.627, 9.844], [5.31, 1.259, 6.718], [0.48, 10.253, 5.063], [3.463, 1.982, 9.769], [3.064, 2.584, 8.285], [1.329, 10.345, 9.526], [10.22, 6.58, 14.762], [2.675, 5.5, 8.92], [4.745, 7.338, 10.518], [6.682, 5.843, 12.716], [9.221, 10.305, 18.314], [1.95, 3.755, 16.787], [1.909, 9.256, 22.153], [2.68, 9.217, 17.249], [3.969, 3.961, 16.274], [10.072, 5.135, 17.825], [8.908, 9.256, 22.151], [1.792, 6.313, 19.763], [2.001, 1.967, 20.065], [3.66, 8.93, 23.965], [3.551, 5.249, 20.28], [7.578, 4.896, 17.702], [9.798, 3.91, 15.399], [1.905, 1.284, 21.951], [6.713, 2.764, 17.481], [0.184, 5.182, 20.352], [7.233, 4.739, 20.276], [5.408, 4.005, 22.151], [7.235, 10.037, 20.257], [8.909, 4.008, 22.154], [4.338, 10.366, 16.57], [7.989, 10.214, 12.004], [3.658, 1.237, 23.905], [0.157, 6.489, 23.916], [3.66, 10.369, 22.435], [3.351, 6.348, 13.297], [7.159, 6.488, 23.911], [1.91, 4.008, 22.15], [4.978, 9.361, 18.305], [3.411, 0.091, 20.222], [4.004, 5.872, 16.247], [1.938, 9.428, 19.214], [0.161, 3.678, 23.964], [6.263, 2.312, 19.483], [5.408, 7.784, 23.541], [0.158, 10.371, 22.436], [3.882, 7.467, 17.52], [7.157, 3.678, 23.966], [0.222, 10.327, 20.358], [0.158, 8.932, 23.964], [8.906, 1.284, 21.954], [0.48, 7.983, 19.574], [0.767, 5.361, 16.339], [8.258, 7.435, 18.896], [1.482, 0.883, 18.455], [5.538, 0.361, 19.536], [9.101, 9.02, 19.889], [8.908, 7.784, 23.542], [8.91, 6.536, 21.957], [3.66, 6.488, 23.913], [5.408, 2.533, 23.541], [5.406, 1.283, 21.955], [0.158, 1.238, 23.908], [9.144, 4.281, 19.341], [7.157, 8.929, 23.966], [3.711, 2.732, 19.903], [5.406, 6.531, 21.958], [5.647, 6.676, 18.368], [8.908, 2.533, 23.54], [1.908, 7.785, 23.545], [0.937, 2.104, 14.314], [0.114, 2.679, 19.56], [0.159, 5.123, 22.442], [5.409, 9.255, 22.149], [3.659, 5.122, 22.44], [7.159, 1.237, 23.912], [5.246, 4.083, 19.909], [7.159, 5.12, 22.439], [1.907, 6.536, 21.96], [1.909, 2.533, 23.537], [7.16, 10.371, 22.438], [3.658, 3.679, 23.965], [9.947, 6.598, 13.125], [9.122, 8.107, 12.878], [3.888, 10.175, 13.045], [3.865, 3.559, 14.278], [8.304, 5.792, 12.881], [10.408, 1.439, 16.655], [2.814, 4.644, 13.209], [5.851, 2.94, 15.661], [5.899, 6.501, 11.408], [1.027, 7.149, 12.439], [2.618, 9.009, 13.51], [7.282, 7.396, 16.248], [8.642, 2.518, 18.217], [1.977, 6.393, 17.691], [5.846, 0.941, 17.478], [3.133, 7.832, 19.478], [10.456, 3.45, 13.961], [10.042, 1.31, 18.286], [8.929, 2.832, 13.129], [1.373, 4.65, 14.383], [5.031, 2.15, 14.105], [3.288, 1.607, 16.449], [1.569, 2.03, 16.105], [7.225, 6.584, 17.81]]}, "structure_after_r2SCAN": {"cell_angstrom": [10.5, 10.5, 29.0], "elements": "Si O O O O Si Si O O O Si O Si O O Si Si O Si Si O O O O O O O Si O O Si O O O O O O O Si O Si Si O O Si O Si O O O O Si O O O O Si O O O Si O O Si O O Si O O Si Si Si O O O O Hf O O Hf Hf O O O O O Hf O O O O O Hf O O O Hf O O O O O O Hf O O Hf Hf Hf O O O O O Hf O O Hf Hf Hf O O Hf O O Hf O O O O Hf Hf O O Hf O Hf O Hf Hf O Hf Hf O V O Ga O O O Ga O O O O O O O O O V V O O Ga O Ga V", "tags": "111110100100100011010101010011010011110010011010100100100001111001011011112111211211121112121122212211112122121221111112222221212122112222122222111111111111111111111111", "positions_angstrom": [[6.173, 7.889, 14.992], [4.572, 0.28, 14.553], [3.443, 7.976, 11.32], [6.857, 9.253, 14.333], [6.361, 4.096, 12.694], [1.683, 9.349, 5.757], [9.134, 7.0, 9.398], [3.358, 4.165, 8.352], [4.925, 0.256, 5.514], [8.618, 8.343, 10.174], [9.61, 0.079, 5.941], [5.833, 0.377, 7.981], [2.898, 2.187, 11.265], [0.012, 7.313, 8.633], [5.95, 8.423, 5.185], [5.747, 9.278, 8.251], [8.756, 2.41, 9.759], [3.774, 1.363, 12.365], [7.364, 8.308, 6.029], [7.356, 2.805, 12.393], [2.105, 6.207, 7.6], [0.106, 4.559, 12.269], [8.967, 1.576, 5.763], [4.863, 3.806, 17.848], [4.511, 8.769, 7.306], [5.462, 8.554, 9.68], [7.072, 8.589, 7.612], [4.584, 9.181, 5.712], [9.569, 1.095, 10.19], [2.891, 3.742, 11.597], [1.116, 0.447, 8.062], [1.371, 1.594, 11.424], [8.209, 4.13, 6.453], [3.106, 8.949, 5.034], [6.06, 6.655, 13.938], [4.754, 8.288, 15.715], [7.505, 2.634, 10.783], [6.526, 1.471, 13.103], [8.014, 2.541, 6.685], [8.266, 6.064, 8.354], [2.499, 7.563, 12.61], [0.682, 6.831, 7.228], [0.907, 7.991, 6.15], [-0.024, 9.746, 11.657], [6.636, 10.196, 12.991], [1.533, 2.036, 8.047], [9.011, 9.068, 11.594], [8.243, 2.182, 8.257], [1.434, 5.196, 9.929], [2.145, 10.183, 7.069], [6.48, 2.259, 6.277], [0.445, 0.477, 10.746], [10.131, 0.107, 7.498], [10.202, 5.732, 6.572], [5.374, 9.625, 12.219], [7.892, 6.78, 5.86], [8.597, 5.654, 6.804], [3.987, 2.076, 7.087], [8.492, 9.428, 5.621], [9.549, 6.059, 10.643], [0.057, 4.78, 10.663], [3.936, 6.311, 9.524], [9.829, 3.618, 9.82], [5.31, 1.259, 6.718], [0.48, 10.253, 5.063], [3.455, 1.952, 9.752], [3.064, 2.584, 8.285], [1.283, 10.331, 9.527], [10.126, 6.473, 14.674], [2.675, 5.5, 8.92], [4.715, 7.342, 10.509], [6.599, 5.774, 12.674], [8.927, 10.135, 18.213], [1.699, 3.57, 16.763], [1.583, 8.999, 22.067], [2.421, 9.022, 17.133], [3.713, 3.795, 16.209], [9.835, 4.94, 17.74], [8.581, 8.999, 22.065], [1.477, 6.106, 19.687], [1.704, 1.726, 19.986], [3.333, 8.673, 23.879], [3.221, 5.007, 20.187], [7.329, 4.741, 17.614], [9.629, 3.8, 15.303], [1.578, 1.027, 21.865], [6.427, 2.566, 17.427], [-0.117, 4.952, 20.272], [6.922, 4.521, 20.179], [5.082, 3.748, 22.065], [6.915, 9.831, 20.167], [8.583, 3.751, 22.068], [4.086, 10.188, 16.479], [7.912, 10.163, 12.01], [3.331, 0.98, 23.819], [-0.169, 6.232, 23.83], [3.333, 10.112, 22.349], [3.225, 6.291, 13.249], [6.832, 6.231, 23.825], [1.583, 3.751, 22.064], [4.671, 9.188, 18.234], [3.062, -0.137, 20.139], [3.674, 5.702, 16.166], [1.631, 9.205, 19.096], [-0.166, 3.421, 23.878], [5.972, 2.113, 19.43], [5.082, 7.527, 23.455], [-0.169, 10.114, 22.35], [3.613, 7.3, 17.447], [6.83, 3.421, 23.88], [-0.085, 10.11, 20.274], [-0.169, 8.675, 23.878], [8.58, 1.027, 21.868], [0.173, 7.78, 19.477], [0.564, 5.208, 16.286], [7.993, 7.221, 18.866], [1.166, 0.665, 18.352], [5.213, 0.189, 19.48], [8.788, 8.863, 19.8], [8.581, 7.527, 23.456], [8.583, 6.278, 21.871], [3.333, 6.231, 23.827], [5.081, 2.276, 23.455], [5.079, 1.026, 21.869], [-0.169, 0.981, 23.822], [8.858, 4.099, 19.233], [6.83, 8.672, 23.88], [3.42, 2.473, 19.795], [5.08, 6.274, 21.872], [5.386, 6.523, 18.241], [8.582, 2.276, 23.454], [1.581, 7.528, 23.459], [0.757, 1.971, 14.242], [-0.173, 2.468, 19.444], [-0.168, 4.866, 22.356], [5.083, 8.998, 22.063], [3.333, 4.865, 22.354], [6.832, 0.98, 23.826], [4.943, 3.874, 19.839], [6.832, 4.863, 22.353], [1.58, 6.278, 21.874], [1.582, 2.276, 23.451], [6.833, 10.114, 22.352], [3.332, 3.422, 23.879], [9.859, 6.528, 13.046], [9.04, 8.05, 12.849], [3.796, 10.088, 12.973], [3.716, 3.448, 14.209], [8.222, 5.72, 12.804], [10.129, 1.285, 16.541], [2.692, 4.588, 13.175], [5.644, 2.789, 15.608], [5.853, 6.48, 11.377], [0.931, 7.106, 12.354], [2.496, 8.957, 13.447], [7.118, 7.303, 16.212], [8.353, 2.333, 18.12], [1.704, 6.234, 17.631], [5.553, 0.759, 17.424], [2.833, 7.63, 19.396], [10.337, 3.358, 13.885], [9.758, 1.136, 18.166], [8.824, 2.764, 13.036], [1.27, 4.516, 14.365], [4.881, 2.042, 14.038], [3.028, 1.42, 16.352], [1.314, 1.864, 16.047], [6.98, 6.423, 17.734]]}, "run_times": ["melt and quench of 2 cells with the learned potential PET-MAD, 64 runs (168 atoms): 2,579 to 6,578 s each on 4 vCPUs (AMD EPYC, Intel Xeon).", "r²SCAN relaxation, 128 runs (168 atoms): 126 to 1,663 s each on 16 vCPUs (AMD EPYC, Intel Xeon).", "HSE06 single point, 4 runs (168 atoms): 616 to 1,709 s each on 16 vCPUs (AMD EPYC, Intel Xeon)."]}